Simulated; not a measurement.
{"property": "capture of carriers at a defect's level", "host": "α-quartz SiO₂", "formula": "SiO2", "space_group": "P3_221", "defect": "S on a site of O next to a vacancy of O", "symbol": "S_O–v_O", "level": "(-1/-2)", "method": "Every value is calculated by DFT, and not measured, in our plane-wave PAW DFT code. Each is under its method's name: the screened hybrid HSE06; DD-r²SCAN, which is r²SCAN with a share of 1/ε∞ = 0.417 of unscreened exact exchange; the middle-range hybrid HISS; or plain r²SCAN, whose gap is too narrow. The cell has 144 sites, on r²SCAN's lattice, with one mean-value k-point and smooth cutoffs centred on 510 eV (HSE06 and HISS) and 540 eV (DD-r²SCAN and r²SCAN). Each charge's start came from a search of many sites, shapes and spins in r²SCAN and HSE06, on an earlier build. HSE06 relaxed those starts. To find two states that a downhill path joins, one charge's structure is then given the other charge and relaxed. Each method relaxed both states at those spins, and followed each along the line through the minima, with closed shells kept unpolarised. Lower electronic states were searched for at both minima's structures, and not at the other points. The points take a looser SCF tolerance than the default, which moved a test's energy by under 0.2 meV. Where the carrier leaves its orbital on the defect, the difference of the two curves is extended as a straight line. Levels have Kumagai and Oba's correction (Phys. Rev. B 89, 195205), and count from that method's own band edges. The ions beyond the cell are added, as a second vibration that a point charge displaces, to the relaxation energies, Huang–Rhys factors, light, barriers and cross-sections. Cross-sections follow Alkauskas, Yan and Van de Walle (Phys. Rev. B 90, 075202), on each method's anharmonic curves. All take HSE06's electron–phonon coupling with the bands within 26 meV of the edge, uncorrected for the cell's charge, and a point charge's Sommerfeld factor at HSE06's harmonic mean mass. That analysis is by our own code. There is no spin–orbit coupling, dispersion term, vibrational entropy or narrowing of the gap by vibrations.", "lab_check": {"result": "This kind missed most of the marks that were set before it was compared with measurements. Only its levels passed. The figures are HSE06's, mostly for Si, Ge and GaN, and no gate oxide or silicon nitride was checked.", "levels": "Passed in HSE06 and DD-r²SCAN, and missed in the other two. 55 of 57 were found, and missed by 0.13 eV on average (10% of the gap), and by up to 0.67. DD-r²SCAN's missed by 0.13, HISS's by 0.18 and r²SCAN's by 0.28. Differences within a host missed by 0.14 eV, which is 90% of their mean size, though those over 0.2 eV had the right sign in 93% of pairs. The only three in oxides (Ga₂O₃ and ZnO) were all about 0.4 eV too shallow (34 to 71% of their depth). HSE06's gaps of GaN and AlN are 8% too narrow, and the other hybrids' 5 to 16% too wide. Oxides' gaps may be further off.", "relaxation_energies": "Missed. 20 were too large by 0.17 eV on average (53% of the measured mean), as an offset and not a factor, and the other hybrids' were larger still. In GaN about 0.07 eV of that comes from how the measured ones are defined. Changes within a host were good to 28%, and those over 0.1 eV had the right sign in 96% of pairs. Ten phonon energies were 37% too low, largely as they leave out the ions beyond the cell.", "light": "Missed. All 16 energies were too low, by 0.45 eV on average (17%; DD-r²SCAN's missed by 12% and HISS's by 11%) and by up to 1.3 in ZnO, though changes over 0.2 eV within a host all had the right sign. Ten widths in GaN were within 11% on average, but their order was unreliable.", "cross_sections": "Missed badly. 30 of 44 got a value. The 16 that release under three times their relaxation energy were off by a median factor of 10, and by up to 10⁵. The other 14 were off by a median factor of about 6,000, and by up to 10¹⁰ or more, nearly all too low, as were all 7 at attractive centres.", "barriers": "Missed. The cross-sections' own had a value for only 11, which missed by 0.02 eV on average, or as much as their size. Of the 16 classical barriers on the curves, 8 were under 0.1 eV, and the rest were 0.12 to 2.3 eV. So a high barrier or a small cross-section here doesn't show that the real capture is slow."}, "known_error": "A random sample, of 69 levels of 25 defects, was repeated in HSE06 in a cell about twice as large, at one k-point. In gaps over 2 eV the levels moved by 0.3% of the gap on average, the relaxation energies by 1.5% of their mean and the barriers by 5% of theirs. In narrower gaps those were 1.3%, 7% and 27%, the last mostly in a few cases. Cross-sections typically moved under twofold, but at worst by over 10⁵ (in Ge). By the later, fuller set of those repeats, about one in nine distances between the minima, and one in seven Huang–Rhys factors, moved by 10% or more. Searching 26 crossings in all coordinates changed their barriers by about 20% of their mean, and lowered 5 by over 0.1 eV. In a small cell, VASP's HSE06 repeated 172 sums of the two relaxation energies to 0.3% of their mean in the wider gaps, and to 0.5% in the narrower. In one more it ended in another electronic state, and was 55% higher. A barrier that rests on an extended curve is rough. Searching 61 defects again, with three times the random moves, found a lower state at 7 of their 183 stable charges (4%).", "definitions": "Q is the mass-weighted distance along the straight line from the higher charge's minimum (x = 0) to the lower's (x = 1). A charge's relaxation energy is its energy at the other's structure above its own minimum. Its phonon energy is from the cell's curvature along Q about that minimum, and its Huang–Rhys factor counts the phonons in its relaxation. A barrier on the curves is the least classical energy at which the two states meet, with the carrier at its band's edge. Tunnelling or a crossing off the line can make a real activation energy far lower, and a repulsive centre's field adds to it. Marcus's is (released − λ)²/4λ, for the mean relaxation energy λ, where the two are within twofold. A capture is inverted if it releases more than the final charge's relaxation energy. Light's energies are vertical ones, between the level and that band's edge. They're given where they lie in the gap and both charges keep the carrier on the defect, and don't show that it glows. A width is at half height, for a Gaussian. It takes one vibration along the line for all those in the cell, and so is narrower than they would give wherever soft and stiff ones both take part. A cross-section is for direct capture by many phonons alone, into one final structure, and is the coefficient over √(3kT/m), with the density-of-states mass. It leaves out capture through excited or hydrogen-like states, other vibrations, Auger capture and light, so a real one can be far larger. The carrier is taken to be in its band, though many oxides trap holes by themselves. A host's atom between the sites, with an empty site beside it, has sometimes just swung aside by about 1 Å, with its bonds whole. A small v is a vacancy.", "notes_with_values_in_HSE06_unless_they_name_another_method": ["Some of these results are doubtful; see the notes after them."], "band_gap_eV": {"HSE06": 7.82, "DD-r²SCAN": 10.58, "HISS": 8.97, "r²SCAN": 6.61}, "level_above_valence_band_eV": {"HSE06": 7.87, "DD-r²SCAN": 9.98, "HISS": 8.86, "r²SCAN": 6.98}, "distance_between_the_minima_u½Å": {"HSE06": 4.47, "DD-r²SCAN": 4.59, "HISS": 4.67, "r²SCAN": 4.41}, "longest_move_of_an_atom_Å": {"HSE06": 0.56, "DD-r²SCAN": 0.58, "HISS": 0.58, "r²SCAN": 0.55}, "part_of_each_relaxation_energy_from_ions_beyond_the_cell_eV": 0.33, "states": [{"charge": -1, "net_spin_μB": 1, "structure_in_HSE06": "One S lies 0.67 Å from a 2-fold site of O, with 2 Si at 2.08 to 2.15 Å. A 2-fold site of O is empty, 2.26 Å from the S. Of the host's other atoms, these have drawn together: Si–Si from 3.06 to 2.38 Å.", "relaxation_energy_eV": {"HSE06": 2.1, "DD-r²SCAN": 2.31, "HISS": 2.31, "r²SCAN": 2.01}, "phonon_energy_meV": {"HSE06": 32, "DD-r²SCAN": 33, "HISS": 33, "r²SCAN": 32}, "Huang_Rhys_factor": {"HSE06": 58.0, "DD-r²SCAN": 62.0, "HISS": 63.0, "r²SCAN": 56.0}}, {"charge": -2, "net_spin_μB": 0, "structure_in_HSE06": "One S lies 0.60 Å from a 2-fold site of O, with 2 Si at 2.07 to 2.20 Å. A 2-fold site of O is empty, 2.27 Å from the S. Of the host's other atoms, these have drawn together: Si–Si from 3.06 to 2.56 Å and Si–Si from 3.06 to 2.28 Å.", "relaxation_is_a_rough_one_from_an_extended_curve_in": "r²SCAN", "relaxation_energy_eV": {"HSE06": 1.46, "DD-r²SCAN": 1.55, "HISS": 1.56, "r²SCAN": 1.35}, "phonon_energy_meV": {"HSE06": 40, "DD-r²SCAN": 40, "HISS": 41, "r²SCAN": 39}, "Huang_Rhys_factor": {"HSE06": 31.0, "DD-r²SCAN": 33.0, "HISS": 33.0, "r²SCAN": 29.0}}], "electron_capture": {"reaction": "S_O–v_O(-1) + e⁻ → S_O–v_O(-2)", "centre": "repulsive", "energy_released_eV": {"HSE06": -0.04, "DD-r²SCAN": 0.6, "HISS": 0.11, "r²SCAN": -0.37}, "Marcus's_barrier_eV": {"HSE06": 0.47, "DD-r²SCAN": 0.23, "HISS": 0.43, "r²SCAN": 0.63}, "absorbed_light_that_frees_the_carrier_eV": {"HSE06": 2.05, "DD-r²SCAN": 2.91, "HISS": 2.42, "r²SCAN": 1.64}, "doubts_on_the_cross_section": "A point charge overstates the repulsion of so heavy or weakly screened a carrier.", "direct_multiphonon_cross_section_at_300_K_cm²": {"HSE06": "under 1e-24", "DD-r²SCAN": 8.3e-24, "HISS": "under 1e-24", "r²SCAN": "under 1e-24"}, "in_HSE06": {"coupling_eV_per_u½Å": 0.023, "coupling_taken_at": "S_O–v_O(-2)", "Sommerfeld_factor_at_300_K": 3.5e-05}}, "hole_capture": {"reaction": "S_O–v_O(-2) + h⁺ → S_O–v_O(-1)", "centre": "attractive", "energy_released_eV": {"HSE06": 7.87, "DD-r²SCAN": 9.98, "HISS": 8.86, "r²SCAN": 6.98}, "barrier_rests_on_an_extended_curve_in": "HSE06, DD-r²SCAN, HISS and r²SCAN", "barrier_on_the_curves_eV": {"HSE06": "over 2.5", "DD-r²SCAN": "over 2.5", "HISS": "over 2.5", "r²SCAN": "over 2.5"}, "Marcus's_barrier_eV": {"HSE06": "over 2.5", "DD-r²SCAN": "over 2.5", "HISS": "over 2.5", "r²SCAN": "over 2.5"}, "emitted_light_eV": {"HSE06": 5.77, "DD-r²SCAN": 7.67, "HISS": 6.55, "r²SCAN": 4.97}, "its_width_at_0_K_eV": {"HSE06": 0.67, "DD-r²SCAN": 0.7, "HISS": 0.69, "r²SCAN": 0.66}, "doubts_on_the_cross_section": "In HSE06 the capture releases over three times its relaxation energy, where one vibration gives far too little, and other routes usually take over. An attractive centre often captures much faster through its hydrogen-like states.", "direct_multiphonon_cross_section_at_300_K_cm²": {"HSE06": "under 1e-24", "DD-r²SCAN": "under 1e-24", "HISS": "under 1e-24", "r²SCAN": "under 1e-24"}, "in_HSE06": {"coupling_eV_per_u½Å": 0.018, "coupling_taken_at": "S_O–v_O(-1)", "Sommerfeld_factor_at_300_K": 130.0}}, "agreement_between_methods": {"the_level_lies": {"outside the gap": "HSE06 and r²SCAN", "in the gap's upper half": "DD-r²SCAN and HISS"}, "the_lower_barrier_on_the_curves_is": {"the electron's": "HSE06, DD-r²SCAN, HISS and r²SCAN"}, "the_electron's_capture_is": {"not inverted": "HSE06, DD-r²SCAN, HISS and r²SCAN"}, "the_hole's_capture_is": {"inverted": "HSE06, DD-r²SCAN, HISS and r²SCAN"}, "range_of_λ_among_the_hybrids_as_percent_of_its_mean": 8}, "atoms_in_HSE06": {"orbital_that_takes_the_carrier": "By Löwdin's projections at x = 0.4 and one k-point, which can make like atoms differ, it has 34% on Si2 (mostly p), 29% on Si1 (mostly p) and 12% on O1 (mostly p), and 2% on the half of the atoms that is furthest from the defect.", "bonds_and_near_distances_that_change_most_Å_from_-1_to_-2": ["Si4–Si2 2.858 → 2.283", "Si1–Si2 2.375 → 2.565", "Si4–O1 1.601 → 1.707", "Si4–O4 1.611 → 1.698", "Si4–O2 1.617 → 1.702", "Si4–O3 1.620 → 1.679"], "shortest_distances_between_a_vacancy's_neighbours_Å": ["Si–Si 2.38 → 2.56 (3.06 in the perfect crystal)"], "columns": "atom | place at x = 0, in Å from the defect's middle | move to x = 1, in Å | moments at x = 0 and 1, in μB | Bader charges likewise", "nearest_atoms": ["S1 | 0.98 0.27 -0.49 | -0.01 0.07 0.00 | 0.04 0.00 | -1.46 -1.46", "Si1 | -1.67 -0.64 1.58 | 0.04 0.02 -0.07 | 0.31 0.00 | 2.22 1.99", "Si2 | -0.96 1.03 0.06 | -0.08 0.16 -0.26 | 0.31 0.00 | 2.05 1.81", "Si3 | 2.00 1.31 -1.97 | 0.01 0.01 -0.02 | 0.01 0.00 | 3.21 3.20", "O1 | -1.49 1.81 -1.35 | 0.34 0.34 -0.29 | 0.09 0.00 | -1.69 -1.67", "O2 | -3.98 0.91 -0.90 | -0.14 -0.09 -0.14 | 0.02 0.00 | -1.69 -1.69", "Si4 | -2.91 1.44 -1.99 | 0.22 -0.03 0.23 | 0.03 0.00 | 3.34 2.99", "O3 | -2.79 0.30 -3.13 | 0.13 0.07 0.07 | 0.00 0.00 | -1.68 -1.68", "O4 | -3.48 2.80 -2.66 | 0.03 -0.03 0.19 | 0.00 0.00 | -1.68 -1.68"]}, "curves_in_HSE06": {"columns": "x | Q in u½Å | the cell's energy in eV above its own minimum, of S_O–v_O(-1) | of S_O–v_O(-2). Brackets mark a point that the curve leaves out, as one charge's electrons are changing their state there or before it, and a dash one that wasn't obtained.", "points": ["-0.91 | -4.06 | 2.613 | (3.994)", "-0.69 | -3.06 | 1.416 | (2.822)", "-0.47 | -2.09 | 0.622 | (2.015)", "-0.26 | -1.16 | 0.178 | (1.506)", "0.00 | 0.00 | 0.000 | 1.129", "0.20 | 0.89 | 0.088 | 0.917", "0.40 | 1.79 | 0.318 | 0.677", "0.60 | 2.68 | 0.653 | 0.390", "0.80 | 3.57 | 1.111 | 0.122", "1.00 | 4.47 | 1.764 | 0.000", "1.22 | 5.47 | 2.836 | 0.226", "1.36 | 6.06 | 3.676 | 0.626", "1.51 | 6.77 | 4.902 | 1.428", "1.67 | 7.46 | (6.413) | 2.629"]}, "host_crystal": {"primitive_cell_Å": ["4.9192 0.0000 0.0000", "-2.4596 4.2602 0.0000", "0.0000 0.0000 5.4160"], "supercell_matrix": [[-2, 1, 0], [-2, -3, 0], [2, 1, 2]], "nearest_image_Å": 13, "means_over_directions_in_r²SCAN": {"optical_permittivity": 2.4, "static_permittivity": 4.5, "mean_longitudinal_optical_phonon_meV": 124}, "masses_of_one_band_and_valley_in_HSE06": {"electron": {"density_of_states": 0.49, "harmonic_mean": 0.49}, "hole": {"density_of_states": 4.2, "harmonic_mean": 3.0}}}, "notes_on_the_results": {"notes_with_values_in_HSE06_unless_they_name_another_method": ["The search for starts, in HSE06 or r²SCAN, met a state well under its own lowest S_O–v_O(-1), at this charge or another, in which the host had rearranged further or another defect had formed. That state wasn't taken as a start.", "This S_O–v_O(-2) lies 0.16 eV above the lowest that was found at that charge, and so is metastable. The level between the two charges' lowest states is at 7.71 eV from the valence band's edge.", "The search for starts, in HSE06 or r²SCAN, met a state well under its own lowest S_O–v_O(-2), at this charge or another, in which the host had rearranged further or another defect had formed. That state wasn't taken as a start.", "In HSE06 and r²SCAN the level lies outside the gap, so one of the two charges would give up its carrier to a band.", "A level that involves a strongly relaxed state can depend on the cell. "]}, "run_times": ["HSE06 relaxation and search for lower electronic states in our DFT code, 4 runs (143 atoms): 15 to 29 s each on one H200.", "HSE06 in our DFT code: both charges' relaxations, the points of both curves, and the searches for lower electronic states (143 atoms): 113 s on one H200.", "HSE06 relaxation of the perfect supercell, and band edges in the primitive cell, in our DFT code (144 atoms): 15 s on one H200.", "HSE06 electron–phonon couplings with the band edges in our DFT code (143 atoms): 90 s on one H200.", "DD-r²SCAN in our DFT code: both charges' relaxations, the points of both curves, and the searches for lower electronic states (143 atoms): 194 s on one H200.", "DD-r²SCAN relaxation of the perfect supercell, and band edges in the primitive cell, in our DFT code (144 atoms): 14 s on one H200.", "HISS in our DFT code: both charges' relaxations, the points of both curves, and the searches for lower electronic states (143 atoms): 183 s on one H200.", "HISS relaxation of the perfect supercell, and band edges in the primitive cell, in our DFT code (144 atoms): 24 s on one H200.", "r²SCAN in our DFT code: both charges' relaxations, the points of both curves, and the searches for lower electronic states (143 atoms): 427 s on 32 vCPUs (AMD EPYC).", "r²SCAN relaxation of the perfect supercell, and band edges in the primitive cell, in our DFT code (144 atoms): 10 s on 32 vCPUs (AMD EPYC)."]}